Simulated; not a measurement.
{"formula": "KYW2O8", "space_group": "C2/c", "property": "dielectric response", "method": {"name": "r²SCAN perturbation theory, at 0 K", "program": "dft", "known_error": "In our tests against measurements, in r²SCAN, electronic permittivities under 5, in transition metals' compounds, were typically 10% off (4 crystals), and static ones under 20 were 4% off (85, mostly measured at room temperature)."}, "notes": ["The indices and the reflectance, at normal incidence, hold well below the gap and above the vibrations, and the polarisability is by Clausius and Mossotti's relation. A single permittivity is a mean over directions, and the single index and the reflectance follow from the mean electronic permittivity. The principal indices are listed lowest first, and the birefringence is their spread.", "Tensors have x along a and y in the plane of a and b, and a Born tensor is that of the atom at its site's listed position, with a row for each direction of the field. An element's sites are numbered in the structure's order.", "The listed frequencies are harmonic, at Γ and transverse, with each degenerate set given once. Stability away from Γ wasn't calculated.", "The values leave out spin–orbit coupling.", "The remaining notes are on the crystal's structure and ground state.", "In a wide-gap oxide of Ti, V, Nb, Ta, Mo or W, the gap in r²SCAN is typically 0 to 15% below the measured edge of absorption, by our tests."], "caution": "The crystal's structure or ground state is in some doubt; see the notes after the results.", "structure": {"cell": {"a": 10.662, "b": 10.365, "c": 7.551, "beta": 130.82}, "sites": [["K", "4e", 0, 0.2009, 0.25], ["Y", "4e", 0, 0.7722, 0.25], ["W", "8f", 0.1966, 0.5007, 0.736], ["O", "8f", 0.0236, 0.3919, 0.9707], ["O", "8f", 0.126, 0.0812, 0.6881], ["O", "8f", 0.1912, 0.4245, 0.4435], ["O", "8f", 0.2253, 0.1573, 0.126]], "relaxed_in": "r²SCAN", "starting_structure": "a calculated one from the Materials Project"}, "values": {"static_permittivity": 12.7, "electronic_permittivity": 4.02, "ionic_permittivity": 8.66, "refractive_index": 2.01, "principal_refractive_indices": [1.964, 2.014, 2.039], "birefringence": 0.075, "reflectance_below_the_gap": 0.112, "electronic_polarisability_Å3_per_formula_unit": 18.9, "static_permittivity_tensor": [[14.5, 0, -0.8], [0, 11.5, 0], [-0.8, 0, 12.1]], "electronic_permittivity_tensor": [[4.1, 0, -0.05], [0, 3.86, 0], [-0.05, 0, 4.11]], "born_charges_e": [{"site": "K", "mean": 1.25, "tensor": [[1.14, 0, 0.09], [0, 1.42, 0], [0.1, 0, 1.19]]}, {"site": "Y", "mean": 4.67, "tensor": [[4.43, 0, -0.19], [0, 5.39, 0], [-0.04, 0, 4.21]]}, {"site": "W", "mean": 5.68, "tensor": [[6.14, -0.28, -0.24], [0.49, 4.84, -0.52], [-0.27, -0.19, 6.06]]}, {"site": "O1", "mean": -2.38, "tensor": [[-1.89, 0.3, -0.72], [0.39, -2.31, -0.75], [-0.56, -0.76, -2.93]]}, {"site": "O2", "mean": -2.13, "tensor": [[-3.41, 1.53, -0.34], [1.43, -1.8, 0.22], [-0.42, 0.36, -1.18]]}, {"site": "O3", "mean": -1.99, "tensor": [[-2.31, -0.52, 1.58], [-0.25, -1.12, 0.26], [1.46, 0.54, -2.55]]}, {"site": "O4", "mean": -2.14, "tensor": [[-1.3, 0.31, -0.22], [0.05, -3.01, 1.18], [-0.23, 1.36, -2.1]]}], "infrared_active_frequencies_cm-1": [107, 109, 109, 119, 121, 151, 152, 157, 177, 213, 217, 233, 264, 282, 295, 304, 324, 347, 368, 374, 396, 417, 430, 434, 455, 603, 621, 734, 768, 772, 835, 882, 927], "permittivity_that_each_adds": [0.12, 0.03, 0.59, 0.03, 0.08, 0.51, 1.12, 0.62, 0.07, 0.15, 0.73, 0.24, 1.19, 0.09, 0.0, 0.11, 0.04, 0.17, 0.03, 0.62, 0.01, 0.21, 0.01, 0.0, 0.3, 0.55, 0.26, 0.25, 0.13, 0.26, 0.05, 0.08, 0.02], "other_optical_frequencies_cm-1": [80, 86, 101, 108, 117, 131, 146, 152, 162, 178, 179, 200, 223, 223, 235, 262, 278, 285, 301, 316, 342, 351, 375, 406, 414, 444, 524, 528, 677, 681, 752, 763, 772, 809, 911, 940], "highest_polar_longitudinal_frequency_cm-1": 945}, "measured": ["Measured: refractive index 2.011 (at 1060 nm, middle principal value, Sellmeier fit to minimum-deviation measurements).", "Measured: refractive index 2.053 (at 1060 nm, greatest principal value, Sellmeier fit to minimum-deviation measurements).", "Measured: refractive index 2.01 (monoclinic I2/c, at 1000 nm, middle principal value)."], "ground_state": {"method": "r²SCAN", "program": "dft", "energy_above_hull_meV_per_atom": 0, "magnetic_order": "none"}, "notes_on_the_results": {"notes": ["Of the 8.66 that the ions add to the mean permittivity, 1.19 comes from the vibration at 264 cm⁻¹ (kinetic energy 88% O), 1.12 from that at 152 cm⁻¹ (44% Y, 32% O, 15% K and 10% W) and 0.73 from that at 217 cm⁻¹ (45% O, 40% Y and 15% W). The lowest vibration that adds 0.1 or more is at 107 cm⁻¹ (54% K, 29% W and 11% O), and adds 0.12. The polar vibrations' mean frequency, weighted by what each adds and taken over inverse squares, is 197 cm⁻¹.", "The lowest optical vibration's kinetic energy is 60% W, 21% Y and 10% K, and the highest one's 97% O.", "The structure's symmetry forbids piezoelectricity.", "The remaining notes are on the crystal's structure and ground state.", "Learned potentials relaxed some other structures of this formula and put them higher, and DFT didn't calculate them, so one may still be lower."]}, "run_times": {"this_property": ["r²SCAN DFPT Γ-point phonons, permittivity and Born charges with their ground state (24 atoms, 3×3×3 k-mesh, further k-points of its own for the field's response): 42 s on 16 vCPUs (AMD EPYC)."]}}